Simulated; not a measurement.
{"molecule": "CoOI2", "what": "The cross section and rate for the ionisation of diiodooxocobalt by electrons, with its polarisability, in the gas", "formula": "CoI2O", "about": "Each species is calculated as one molecule in vacuum, in its lowest form found. Molecules are chosen to fill series, and some have never been made.", "series": ["The ions of MOI2, in the gas", "The ions of Co(O)X2, in the gas", "The ions of CoOIₙ, in the gas"], "method": {"structure": "The lowest form found of the neutral, a sextet, from starts that the learned potential OrbMol-v2 proposed. It was relaxed in ωB97X-D3(BJ), in PySCF.", "cross_section": "The binary-encounter-Bethe (BEB) model of Kim and Rudd (Phys. Rev. A 50, 3954), a formula with no fitted constant, on the binding and kinetic energies of Hartree–Fock orbitals from PySCF 2.15.1. Those are in def2-TZVP. The level with the largest share (87%) of the orbital that ωB97X-D3(BJ)'s ion lacks is moved to ωB97M-V's vertical ionisation energy, as is any that lies above that, and the others keep Hartree–Fock's energies, which are often too deep. The rates depend strongly on those levels, so they're rougher than the peak. It's the total over all the ions that a collision gives, but leaves out excitation followed by autoionisation. Orbitals of like energies are listed together. Atoms beyond Ne have that basis uncontracted, and SBKJC core potentials, after Huo and Kim (Chem. Phys. Lett. 319, 576). Ionisation from those cores is left out.", "on_G₀W₀'s_levels": "The same sum, on ωB97X-D3(BJ)'s orbitals in that basis, with their binding energies from PySCF's G₀W₀ (density-fitted, by analytic continuation), and with no level moved. Each estimates a band of the photoelectron spectrum, without spin–orbit coupling, though beyond about 20 eV a real band often breaks up into satellites. Levels that DFT puts deeper than 40 eV only keep DFT's energies, and are marked so. A level's make-up is Löwdin's, in the free atoms' orbitals. Each spin has levels of its own, which only roughly stand for the ion's multiplets.", "dipole_and_polarisability": "ωB97M-V without its VV10 term, in PySCF, with all electrons in x2c-TZVPPall and diffuse functions. The polarisability is the electronic part alone, from the dipole in small static fields."}, "checks_against_measurements": ["On 1 measured peak cross section of a transition metal's compound, BEB on Hartree–Fock's levels is off by 0.30 Å² (2.0%), but that is too few to judge. BEB on G₀W₀'s levels is off by 9.7%.", "The rates, and the cross sections away from the peak, aren't checked.", "On 23 measured first photoelectron bands of transition metals' compounds (mostly closed shells), G₀W₀ is off by a mean of 0.25 eV (2.6%) and at most 0.7 eV, which passes the limit of 5% that was set beforehand. Their deeper levels aren't checked.", "On 16 measured polarisabilities (of hydrides, halides, three metallocenes and OsO4), ωB97M-V is off by a mean of 0.31 Å³ (3.6%), which passes the limit of 6% that was set beforehand, as do its trends. It had no case like this one, so this counts as unchecked."], "doubts": ["Some of these results are doubtful; see the notes after them."], "vertical_ionisation_energy_eV": {"ωB97M-V": 9.1, "PBE0-D3(BJ)": 9.02, "r²SCAN-D4": 8.79, "B2GP-PLYP-D3(BJ)": 10.0, "CCSD(T)": 8.81}, "Hartree–Fock_orbitals_[binding_eV,kinetic_eV,electrons]": [[10.0, 21.2, 1, "moved to the ionisation energy"], [10.2, 16.8, 1], [10.4, 11.9, 1], [10.5, 15.3, 1], [10.9, 23.9, 1], [11.2, 16.4, 1], [11.2, 18.8, 1], [11.5, 16.5, 1], [12.2, 25.1, 1], [12.5, 20.4, 1], [12.8, 57.7, 1], [14.0, 17.2, 1], [14.3, 74.6, 2], [14.5, 63.3, 1], [15.4, 188.8, 1], [15.9, 108.8, 1], [16.0, 207.3, 1], [19.0, 218.7, 1], [20.1, 211.8, 1], [20.2, 177.5, 1], [21.4, 200.1, 2], [23.2, 11.3, 1], [24.7, 9.7, 1], [24.9, 21.7, 1], [26.0, 10.9, 1], [31.3, 79.2, 1], [36.1, 84.8, 1], [77.8, 113.3, 2], [79.5, 114.1, 1], [86.9, 115.5, 1], [89.0, 116.6, 2], [122.3, 60.0, 1], [130.7, 61.0, 1], [559.4, 794.5, 2]], "BEB_cross_section_Å²": {"10 eV": 0.0945, "12 eV": 0.957, "15 eV": 3.14, "20 eV": 6.41, "30 eV": 10.3, "50 eV": 13.1, "70 eV": 13.4, "100 eV": 12.8, "200 eV": 10.0, "500 eV": 5.98, "1000 eV": 3.67}, "its_peak": {"eV": 66, "Å²": 13.4}, "BEB_rate_coefficient_for_Maxwellian_electrons_m³_per_s": {"kT = 2 eV": {"value": 5.1e-16, "with_the_methods'_highest_and_lowest_ionisation_energies": [4.5e-16, 5.4e-16]}, "kT = 3 eV": {"value": 3.9e-15, "with_the_methods'_highest_and_lowest_ionisation_energies": [3.6e-15, 4.1e-15]}, "kT = 5 eV": {"value": 2.3e-14, "with_the_methods'_highest_and_lowest_ionisation_energies": [2.2e-14, 2.4e-14]}, "kT = 10 eV": {"value": 1.1e-13, "with_the_methods'_highest_and_lowest_ionisation_energies": [1.1e-13, 1.1e-13]}}, "on_G₀W₀'s_levels": {"G₀W₀_levels_[binding_eV,kinetic_eV,electrons,make-up]": [[9.2, 35.2, 1, "91% I 5p"], [9.7, 25.1, 1, "96% I 5p"], [10.1, 18.8, 1, "99% I 5p"], [10.1, 44.9, 1, "81% I 5p"], [10.5, 27.7, 1, "68% I 5p, 28% O 2p"], [10.6, 14.8, 1, "92% I 5p"], [10.7, 30.9, 1, "80% I 5p"], [10.8, 42.1, 1, "82% I 5p"], [10.9, 76.4, 1, "43% I 5p, 38% O 2p"], [11.4, 199.4, 1, "95% Co 3d"], [11.6, 105.7, 1, "50% Co 3d, 30% O 2p"], [11.7, 49.7, 1, "53% I 5p, 29% O 2p"], [11.7, 90.7, 1, "42% Co 3d, 35% O 2p"], [12.1, 85.5, 1, "67% O 2p"], [12.2, 50.3, 1, "51% I 5p, 26% O 2p"], [12.2, 73.0, 1, "69% O 2p, 21% I 5p"], [12.8, 25.1, 1, "84% I 5p"], [13.0, 62.1, 1, "39% O 2p, 32% I 5p"], [13.4, 214.7, 1, "98% Co 3d"], [14.4, 216.1, 1, "97% Co 3d"], [15.0, 175.3, 2, "78% Co 3d"], [15.4, 160.0, 1, "63% Co 3d, 26% O 2p"], [20.7, 12.0, 1, "97% I 5s"], [21.4, 12.9, 1, "97% I 5s"], [21.7, 10.1, 1, "91% I 5s"], [22.3, 10.4, 1, "91% I 5s"], [27.1, 82.1, 1, "88% O 2s"], [29.6, 85.9, 1, "89% O 2s"], [69.5, 113.6, 3, "100% Co 3p", "DFT's"], [73.8, 115.6, 3, "100% Co 3p", "DFT's"], [107.7, 59.9, 1, "99% Co 3s", "DFT's"], [111.8, 60.6, 1, "99% Co 3s", "DFT's"], [523.7, 794.0, 2, "100% O 1s", "DFT's"]], "BEB_cross_section_Å²": {"10 eV": 0.0794, "12 eV": 1.07, "15 eV": 3.37, "20 eV": 6.66, "30 eV": 10.9, "50 eV": 14.0, "70 eV": 14.6, "100 eV": 14.2, "200 eV": 11.4, "500 eV": 6.93, "1000 eV": 4.28}, "its_peak": {"eV": 71, "Å²": 14.6}, "BEB_rate_coefficient_for_Maxwellian_electrons_m³_per_s": {"kT = 2 eV": 5.5e-16, "kT = 3 eV": 4.2e-15, "kT = 5 eV": 2.5e-14, "kT = 10 eV": 1.1e-13}, "agreement": "Its first level, at 9.24 eV, is 1% below ωB97M-V's vertical ionisation energy without its spin–orbit shift. Its peak is 9% above that on Hartree–Fock's levels, and its rate at kT = 3 eV is 7% above theirs."}, "in_ωB97M-V": {"dipole_moment_D": 1.91, "mean_polarisability_Å³": 17.8}, "atoms_in_ωB97X-D3(BJ)_Å": "Co 0.000 0.000 0.000; O 0.520 -0.958 -1.209; I -0.201 2.489 0.670; I -1.137 -0.097 2.321", "notes_on_the_results": {"doubts": ["The double hybrid lies 0.90 eV outside the other functionals' range for the vertical ionisation energy. Either side may be wrong, as where one determinant describes a species badly.", "The methods disagree on the spin of CoOI2: the quartet is lower in PBE0-D3(BJ) and r²SCAN-D4, by up to 0.56 eV. The relaxed CoOI2 is taken as the sextet in every method.", "In PBE0-D3(BJ) and r²SCAN-D4, CoOI2 slid away from the electronic state that it started in.", "In the reference determinant of B2GP-PLYP-D3(BJ), CoOI2⁺ at the neutral's structure is a mixture of spins (⟨S²⟩ is 6.52, against 6.00 for a pure quintet), which makes B2GP-PLYP-D3(BJ) less sure.", "In B2GP-PLYP-D3(BJ), CoOI2⁺ at the neutral's structure slid away from the electronic state that it started in."]}, "run_times": ["ωB97X-D3(BJ) relaxations of a neutral species, with its vibrations, and its single points in four functionals and with spin–orbit coupling, and its ions at that structure, its Hartree–Fock orbitals and its dipole in small fields, in PySCF (4 atoms): 1,904 s on 8 vCPUs (AMD EPYC).", "ωB97X-D3(BJ) single points of a neutral and its cation, with the neutral's Hartree–Fock orbitals and G0W0 levels, in PySCF (4 atoms): 210 s on 4 vCPUs (AMD EPYC)."]}